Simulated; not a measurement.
{"formula": "Mg14ZnCrO16", "space_group": "Pmmm", "property": "Bader charges", "method": {"name": "r²SCAN+U (U = 1 eV on Cr), with Bader's analysis of the density", "program": "our DFT code", "known_error": "In our tests on over 100 crystals, our DFT code's and VASP's mean charges of an element differed by 0.01 e in the median, and by about 0.3 e at most, in perchlorates, where our DFT code's match a calculation with all the electrons."}, "notes": ["Sites are numbered by element in the order of the structure's list, and are given only where an element's atoms differ by 0.05 e or more.", "A Bader charge is not an oxidation state: in a salt it's usually smaller, and in an alloy it also counts how the atoms share the space.", "Our own script averages the atoms' charges, and gives any maximum of the density on a bond between two like atoms of a non-metal or metalloid to those atoms.", "The remaining notes are on the crystal's structure and ground state.", "In our tests on oxides, the gap in r²SCAN with a U missed measured ones by 0.5 eV on average, and was about as often too wide as too narrow.", "r²SCAN+U can choose the wrong magnetic order, or give one to a crystal that really has none.", "With a U, an order of the d orbitals can distort a crystal far more than it really does."], "caution": "The crystal's structure or ground state is in some doubt; see the notes after the results.", "values": {"mean_charges_e": {"Mg": 1.74, "Zn": 1.3, "Cr": 1.42, "O": -1.7}, "charges_of_unlike_sites_e": {"O1": -1.74, "O2": -1.6, "O3": -1.63, "O4": -1.74, "O5": -1.68, "O6": -1.66, "O7": -1.68, "O8": -1.71, "O9": -1.74}, "mean_basin_volumes_Å3": {"Mg": 4.5, "Zn": 8.5, "Cr": 9.2, "O": 13.8}}, "structure": {"cell": {"a": 4.213, "b": 8.375, "c": 8.544}, "sites": [["Mg", "1a", 0, 0, 0], ["Mg", "1g", 0, 0.5, 0.5], ["Mg", "2o", 0.5, 0.2498, 0], ["Mg", "2p", 0.5, 0.2496, 0.5], ["Mg", "2s", 0.5, 0, 0.2499], ["Mg", "2t", 0.5, 0.5, 0.2538], ["Mg", "4u", 0, 0.2507, 0.2522], ["Zn", "1c", 0, 0, 0.5], ["Cr", "1e", 0, 0.5, 0], ["O", "1b", 0.5, 0, 0], ["O", "1d", 0.5, 0, 0.5], ["O", "1f", 0.5, 0.5, 0], ["O", "1h", 0.5, 0.5, 0.5], ["O", "2m", 0, 0.2517, 0], ["O", "2n", 0, 0.249, 0.5], ["O", "2q", 0, 0, 0.2444], ["O", "2r", 0, 0.5, 0.2642], ["O", "4v", 0.5, 0.2498, 0.2497]], "relaxed_in": "r²SCAN+U (U = 1 eV on Cr)", "starting_structure": "a calculated one from the Materials Project"}, "ground_state": {"method": "r²SCAN+U", "program": "our DFT code", "energy_above_hull_meV_per_atom": 54, "magnetic_order": "ferromagnetic", "kind_of_order_is_decided_in_this_method": false}, "notes_on_the_results": {"notes": ["The remaining notes are on the crystal's structure and ground state.", "The crystal's relaxation began in space group P4/mmm with 32 atoms in the primitive cell, and didn't keep that symmetry.", "The magnetic order is undecided, since the lowest states are too close to rank with confidence."]}, "run_times": {"this_property": ["Our DFT code, r²SCAN+U single point with Bader charges (32 atoms, 144 k-points, spin-polarised): 34 s on 16 vCPUs (AMD EPYC)."]}}